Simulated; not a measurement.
{"formula": "CaBi2O4", "space_group": "Cm", "property": "Bader charges", "method": {"name": "r²SCAN, with Bader's analysis of the density", "program": "our DFT code", "known_error": "In our tests on over 100 crystals, our DFT code's and VASP's mean charges of an element differed by 0.01 e in the median, and by about 0.3 e at most, in perchlorates, where our DFT code's match a calculation with all the electrons."}, "notes": ["Sites are numbered by element in the order of the structure's list, and are given only where an element's atoms differ by 0.05 e or more.", "A Bader charge is not an oxidation state: in a salt it's usually smaller, and in an alloy it also counts how the atoms share the space.", "Our own script averages the atoms' charges, and gives any maximum of the density on a bond between two like atoms of a non-metal or metalloid to those atoms.", "The values leave out spin–orbit coupling.", "The remaining notes are on the crystal's structure and ground state.", "With spin–orbit coupling a gap in r²SCAN is usually too narrow, so it needn't be nearer the real one than the gap without."], "caution": "The crystal's structure or ground state is in some doubt; see the notes after the results.", "values": {"mean_charges_e": {"Ca": 1.59, "Bi": 1.83, "O": -1.31}, "charges_of_unlike_sites_e": {"Bi1": 1.76, "Bi2": 1.81, "Bi3": 1.8, "Bi4": 1.79, "Bi5": 1.8, "Bi6": 1.84, "Bi7": 1.85, "Bi8": 1.86, "Bi9": 1.86, "O1": -1.35, "O2": -1.29, "O3": -1.27, "O4": -1.3, "O5": -1.3, "O6": -1.3, "O7": -1.31, "O8": -1.26, "O9": -1.31, "O10": -1.3, "O11": -1.34, "O12": -1.3, "O13": -1.33, "O14": -1.33, "O15": -1.3, "O16": -1.34, "O17": -1.31, "O18": -1.32}, "mean_basin_volumes_Å3": {"Ca": 12.5, "Bi": 20.6, "O": 16.6}}, "structure": {"cell": {"a": 12.288, "b": 6.74, "c": 17.427, "beta": 92.83}, "sites": [["Ca", "2a", 0, 0, 0], ["Ca", "2a", -0.0127, 0, 0.3707], ["Ca", "2a", 0.1755, 0, 0.8436], ["Ca", "2a", 0.3401, 0, 0.6737], ["Ca", "2a", 0.5052, 0, 0.5144], ["Ca", "2a", 0.8277, 0, 0.1608], ["Bi", "2a", 0.2984, 0, 0.2966], ["Bi", "2a", 0.3244, 0, 0.0483], ["Bi", "2a", 0.6772, 0, 0.9612], ["Bi", "2a", 0.6387, 0, 0.3462], ["Bi", "2a", 0.676, 0, 0.7183], ["Bi", "2a", 1.0113, 0, 0.6356], ["Bi", "4b", 0.0723, 0.2524, 0.1691], ["Bi", "4b", 0.2569, 0.2536, 0.5084], ["Bi", "4b", 0.4246, 0.243, 0.8371], ["O", "2a", 0.0007, 0, 0.2377], ["O", "2a", -0.002, 0, 0.7685], ["O", "2a", 0.1198, 0, 0.1031], ["O", "2a", 0.1915, 0, 0.5788], ["O", "2a", 0.3348, 0, 0.9257], ["O", "2a", 0.335, 0, 0.455], ["O", "2a", 0.5041, 0, 0.7419], ["O", "2a", 0.4627, 0, 0.2767], ["O", "2a", 0.6593, 0, 0.5942], ["O", "2a", 0.6619, 0, 0.0835], ["O", "2a", 0.8113, 0, 0.4064], ["O", "2a", 0.8673, 0, 0.9017], ["O", "4b", 0.0872, 0.2392, 0.9225], ["O", "4b", 0.0871, 0.2736, 0.4233], ["O", "4b", 0.2468, 0.2408, 0.2239], ["O", "4b", 0.2672, 0.2182, 0.7621], ["O", "4b", 0.4154, 0.256, 0.5888], ["O", "4b", 0.4202, 0.2586, 0.0796]], "relaxed_in": "r²SCAN", "starting_structure": "a calculated one from the Materials Project"}, "ground_state": {"method": "r²SCAN", "program": "our DFT code", "energy_above_hull_meV_per_atom": 112, "magnetic_order": "none"}, "notes_on_the_results": {"notes": ["The remaining notes are on the crystal's structure and ground state.", "The crystal's relaxation moved far from the starting structure.", "The crystal lies 112 meV per atom above another structure of this formula, one from the Materials Project in space group C2/c.", "The ground state's band edges weren't searched for again with spin–orbit coupling, so its gap with that may be too wide.", "Without spin–orbit coupling, a wide gap in r²SCAN of an oxide of Bi is typically within about 10% of the measured edge of absorption."]}, "run_times": {"this_property": ["Our DFT code, r²SCAN single point with Bader charges (42 atoms, 60 k-points): 54 s on 16 vCPUs (AMD EPYC)."]}}